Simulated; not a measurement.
{"property": "core-level binding energies and their shifts (XPS)", "surface": "Ir(111), with a quarter layer of O in fcc hollows (2×2)", "species": "EtCOOH (propionic acid), after a reaction on the surface. It is split into C3H5O (bonded to the surface's Ir and O) and OH (bonded to the surface's Ir). Within the adsorbate 1 C–O bond opened. Within the slab 2 Ir–O bonds opened.", "structure_from": "r²SCAN+rVV10 in our DFT code relaxed it, after a search with a learned potential. That search was for the whole adsorbate and met this product on the way, so other products may lie lower, and the barrier to it wasn't calculated. In that functional it lies at -1.53 eV from the clean slab and the free adsorbate.", "series": ["Core levels of the products of the adsorption of the carboxylic acids, RCOOH, on Ir(111), with a quarter layer of O in fcc hollows (2×2), changing the group R", "Core levels of the products of the adsorption of ethyl compounds, EtX, on Ir(111), with a quarter layer of O in fcc hollows (2×2), changing the head group X", "Core levels of the products of the adsorption of EtCOOH on metals with adsorbed O, changing the metal, with its usual cover of O"], "slab": "The slab was cut from the bulk crystal, with 4 atomic layers. The lowest 2 are held at the bulk's places. Here its cell has 64 Ir, 6 O, 3 C and 6 H in all, on 1.02 nm², which makes 0.98 of the added species per nm².", "definition": "A binding energy is the energy that takes one electron out of that atom's core shell, with the other electrons relaxed and the nuclei held, as in the main line of an X-ray photoelectron spectrum (XPS). It counts from the Fermi level. For a shift from a gas, the clean face's work function is added. A shift is this line less the other, so that a positive one is a higher binding energy. Its initial-state part is the change in the depth of the shell's Kohn–Sham level without a hole, and its final-state part is the rest, which is negative where the hole is better screened. Satellites, multiplets and vibrations are left out.", "method": "Plane-wave PAW DFT in VASP 6.6.1, in r²SCAN, RPBE and PBEsol, all on that one structure, with a cutoff of 450 eV, real-space projectors, Gaussian smearing of 0.15 eV, a shifted 3×3 mesh, and the Coulomb kernel cut off across the vacuum. The PAW files are Ir, O, C and H. Each energy is the difference of two self-consistent total energies, with and without the hole (ΔSCF). The hole is spherical and has no spin, and the rest of the core is frozen. The runs have no spin. The electron goes to the Fermi level. Our own classical correction, for a charge and its mirror image with the calculated dipole, takes out the repulsion of the hole's periodic images. Charges are Bader's, from critic2, and count the hole's own. They're only a rough guide to a shift, since a hole makes its atom's basin swell, and the border between two atoms of one element moves easily. So a species' gain of Bader electrons overstates what the hole draws from the slab, most of all where its atom is bonded to the surface. A bond here is a distance within about 0.4 Å of the sum of two covalent radii.", "scale": "The calculation gives only differences, so each functional is made to match one measured line of each element, which no shift depends on: O 1s at 539.9 eV in H2O gas (as given by Ozaki et al., 2016); C 1s at 290.84 eV in CH4 gas (as given by Wang and Chong, 2025); Ir 4f7/2 at 60.8 eV from the Fermi level in iridium (as given by the X-Ray Data Booklet).", "known_errors": "Our lab check was on faces of metals, clean and with atoms or small molecules. r²SCAN missed 19 measured shifts of the substrate's own top atoms by 0.07 eV on average, or 20% of their mean size (RPBE by 0.06 eV and PBEsol by 0.06 eV), and by 0.1 at most, and had the right sign in 15 of the 15 of 0.2 eV or more. It missed 34 binding energies by 0.20 eV on average, or 0.05% (RPBE by 0.26 eV and PBEsol by 0.27 eV), and by 0.7 at most. In a change of those from one species or surface to another it missed by 0.29 eV, or 23% of the changes' mean size. That met our own marks. It had no case like this one, with such a species on this sort of substrate, so these values' errors may be larger. On the molecules by which we chose the PAW files, r²SCAN's shifts differed on average from those of all-electron PySCF, whose whole core relaxes, by 0.03 eV for O (2%; 8 molecules; 0.05 eV in the final-state part alone) and 0.05 eV for C (1%; 10 molecules; 0.03 eV in the final-state part alone). No all-electron calculation has tested the frozen core of Ir. In tests on Al, Cu or Ru, a line moved by 0.02 eV on average and 0.07 at most with the holes twice as far apart, at the same coverage (6 holes, in PBEsol); by 0.01 eV on average and 0.02 at most with a finer k-mesh (6 holes, in PBEsol); by 0.04 eV on average and 0.14 at most with a cutoff of 600 eV and exact projectors (6 holes, in r²SCAN). At the top of a tall species the holes' distance moved one by 0.11 eV. No thicker slab of a metal was tested. No shift of a surface species from a free molecule was checked against measurements, and such a one also has the error of the face's vacuum level. The lines are for this coverage, and include the field of the species in the other cells. In three PBEsol tests outside metals, a quarter of the coverage moved a line by 0.14 to 0.37 eV, or 14 to 27% of the species' change to the vacuum level. A line also depends on its structure: bonds 0.02 Å shorter moved one molecule's Hf 4f by 0.22 eV.", "substrate": {"about": "Its own lines are of a hole in a supercell of 64 atoms of the bulk crystal, at the slab's calculated lattice. The scales' crystals have lattices of their own, so even a pure metal's line can differ a little from the one that sets its scale.", "binding_energy_eV": {"Ir 4f7/2": {"r²SCAN": 60.81, "RPBE": 60.81, "PBEsol": 60.81}}, "clean_face's_work_function_eV": {"r²SCAN": 5.71, "RPBE": 5.47, "PBEsol": 5.73}, "work_function_with_the_species_in_r²SCAN_eV": 5.06}, "lines": [{"line": "O 1s", "atom": "O1", "which_is": "O in OH, bonded to H, and to Ir of the surface", "atoms_like_it_with_itself": 1, "bond_lengths_ang": {"H": [0.97], "surface Ir": [1.97]}, "height_over_the_clean_face's_outermost_heavy_atom_ang": 0.8, "binding_energy_eV": {"r²SCAN": 529.58, "RPBE": 529.69, "PBEsol": 529.8}, "shifts": [{"from": "free EtCOOH's O bonded to H and C", "eV": {"r²SCAN": -4.71, "RPBE": -4.71, "PBEsol": -4.47}, "initial-state_part_in_r²SCAN_eV": -0.51, "final-state_part_in_r²SCAN_eV": -4.2}], "in_r²SCAN": {"bader_charge_without_and_with_the_hole_e": [-1.04, -0.75], "species'_gain_of_bader_electrons_with_the_hole": 0.57, "correction_for_the_hole's_images_already_included_eV": -0.01}}, {"line": "C 1s", "atom": "C2", "which_is": "C in C3H5O, bonded to O and C, and to O of the surface", "atoms_like_it_with_itself": 1, "bond_lengths_ang": {"O": [1.27], "C": [1.5], "surface O": [1.27]}, "height_over_the_clean_face's_outermost_heavy_atom_ang": 1.4, "binding_energy_eV": {"r²SCAN": 286.95, "RPBE": 286.79, "PBEsol": 286.89}, "shifts": [{"from": "free EtCOOH's C bonded to 2 O and C", "eV": {"r²SCAN": -2.3, "RPBE": -2.42, "PBEsol": -2.24}, "initial-state_part_in_r²SCAN_eV": 1.11, "final-state_part_in_r²SCAN_eV": -3.41}], "in_r²SCAN": {"bader_charge_without_and_with_the_hole_e": [1.6, 0.42], "species'_gain_of_bader_electrons_with_the_hole": 1.3, "correction_for_the_hole's_images_already_included_eV": -0.02}}, {"line": "O 1s", "atom": "O3", "which_is": "O in C3H5O, bonded to C, and to Ir of the surface", "atoms_like_it_with_itself": 1, "bond_lengths_ang": {"C": [1.27], "surface Ir": [2.06]}, "height_over_the_clean_face's_outermost_heavy_atom_ang": 0.8, "binding_energy_eV": {"r²SCAN": 531.1, "RPBE": 531.13, "PBEsol": 531.25}, "shifts": [{"from": "free EtCOOH's O bonded to C", "eV": {"r²SCAN": -1.25, "RPBE": -1.35, "PBEsol": -1.14}, "initial-state_part_in_r²SCAN_eV": 2.08, "final-state_part_in_r²SCAN_eV": -3.33}], "in_r²SCAN": {"bader_charge_without_and_with_the_hole_e": [-1.12, -0.71], "species'_gain_of_bader_electrons_with_the_hole": 0.6, "correction_for_the_hole's_images_already_included_eV": -0.03}}, {"line": "C 1s", "atom": "C4", "which_is": "C in C3H5O, bonded to 2 H and 2 C", "atoms_like_it_with_itself": 1, "bond_lengths_ang": {"H": [1.09, 1.1], "C": [1.5, 1.52]}, "height_over_the_clean_face's_outermost_heavy_atom_ang": 2.9, "binding_energy_eV": {"r²SCAN": 284.61, "RPBE": 284.73, "PBEsol": 284.66}, "shifts": [{"from": "free EtCOOH's C bonded to 2 H and 2 C", "eV": {"r²SCAN": -1.11, "RPBE": -1.14, "PBEsol": -1.06}, "initial-state_part_in_r²SCAN_eV": 0.69, "final-state_part_in_r²SCAN_eV": -1.8}], "in_r²SCAN": {"bader_charge_without_and_with_the_hole_e": [0.04, -1.08], "species'_gain_of_bader_electrons_with_the_hole": 0.49, "correction_for_the_hole's_images_already_included_eV": -0.31}}, {"line": "C 1s", "atom": "C5", "which_is": "C in C3H5O, bonded to 3 H and C", "atoms_like_it_with_itself": 1, "bond_lengths_ang": {"H": [1.09, 1.09, 1.09], "C": [1.52]}, "height_over_the_clean_face's_outermost_heavy_atom_ang": 3.5, "doubt": "With a hole in every cell the work function is under 2 eV, so the species probably draws too many electrons. In one such test, putting the holes twice as far apart cut those by 30%, and the line by 0.11 eV.", "binding_energy_eV": {"r²SCAN": 284.39, "RPBE": 284.62, "PBEsol": 284.4}, "shifts": [{"from": "free EtCOOH's C bonded to 3 H and C", "eV": {"r²SCAN": -0.84, "RPBE": -0.79, "PBEsol": -0.81}, "initial-state_part_in_r²SCAN_eV": 0.56, "final-state_part_in_r²SCAN_eV": -1.4}], "in_r²SCAN": {"bader_charge_without_and_with_the_hole_e": [0.0, -1.12], "species'_gain_of_bader_electrons_with_the_hole": 0.43, "correction_for_the_hole's_images_already_included_eV": -0.46}}, {"line": "Ir 4f7/2", "atom": "Ir6", "which_is": "surface Ir bonded to 9 Ir, and to O of the species", "atoms_like_it_with_itself": 2, "bond_lengths_ang": {"Ir": "2.68 to 2.75", "species O": [1.97]}, "height_over_the_clean_face's_outermost_heavy_atom_ang": -1.2, "binding_energy_eV": {"r²SCAN": 60.75, "RPBE": 60.76, "PBEsol": 60.77}, "shifts": [{"from": "the substrate's own line", "eV": {"r²SCAN": -0.06, "RPBE": -0.05, "PBEsol": -0.04}, "initial-state_part_in_r²SCAN_eV": -0.08, "final-state_part_in_r²SCAN_eV": 0.02}], "in_r²SCAN": {"bader_charge_without_and_with_the_hole_e": [0.28, 0.1], "range_of_the_like_atoms'_initial-state_shifts_from_this_one_eV": [0.0, 0.09], "correction_for_the_hole's_images_already_included_eV": 0.0}}, {"line": "O 1s", "atom": "O7", "which_is": "surface O bonded to Ir, and to C of the species", "atoms_like_it_with_itself": 1, "bond_lengths_ang": {"Ir": [2.07], "species C": [1.27]}, "height_over_the_clean_face's_outermost_heavy_atom_ang": 0.8, "binding_energy_eV": {"r²SCAN": 531.04, "RPBE": 531.08, "PBEsol": 531.2}, "in_r²SCAN": {"bader_charge_without_and_with_the_hole_e": [-1.12, -0.71], "correction_for_the_hole's_images_already_included_eV": -0.03}}], "agreement_of_the_functionals": {"shifts_whose_sign_they_agree_on": 5, "shifts_whose_sign_they_disagree_on": 0, "other_shifts_within_0.1_eV_of_zero_in_one_or_more": 1, "their_mean_span": "0.13 eV, or 8% of the shifts' mean size"}, "clean_face's_top_atoms'_binding_energies_in_r²SCAN_eV": ["O bonded to 3 Ir, 0.0 Å deep: 530.22", "Ir bonded to O and 9 Ir, 1.2 Å deep: 60.71", "Ir bonded to 9 Ir, 1.3 Å deep: 60.08", "Ir bonded to 12 Ir, 3.4 Å deep: 60.88"], "structure": {"about": "In Å, with z along the outward normal. The atoms with lines are numbered, and the rest of the species and the slab's nearest atoms follow.", "cell_ang": [[10.844, 0.0, 0.0], [-5.422, 9.391, 0.0], [0.0, 0.0, 23.0]], "atoms": ["O1 0.00 0.00 0.00", "C2 2.19 1.25 0.64", "O3 2.80 0.31 0.06", "C4 2.11 1.21 2.14", "C5 2.17 -0.21 2.70", "Ir6 0.12 0.06 -1.96", "O7 1.68 2.27 0.07", "H 2.06 -0.18 3.78", "H 1.37 -0.81 2.28", "H 3.12 -0.69 2.45", "H 1.19 1.73 2.42", "H 2.94 1.82 2.51", "H -0.80 0.47 0.28", "Ir 2.87 0.07 -1.99", "Ir 1.52 2.44 -1.99", "O -2.56 1.61 -0.72", "Ir 1.47 0.84 -4.14", "Ir 0.14 -1.47 -4.18", "Ir -1.21 0.85 -4.20", "Ir -1.29 -2.27 -1.97", "Ir -2.61 0.01 -1.98", "Ir -1.20 2.47 -1.98", "Ir 1.54 -2.29 -1.98", "O 0.12 -3.05 -0.73", "Ir 4.26 2.45 -2.06", "Ir 2.86 4.74 -2.03", "Ir 5.54 0.09 -2.04", "Ir 0.14 4.74 -1.97", "Ir 4.17 -2.26 -1.96"]}, "run_times": ["the ground state of a slab in VASP, in PBEsol and then RPBE and then r²SCAN (79 atoms): 3,000 s on 16 vCPUs (AMD EPYC).", "a core hole of a slab in VASP, in PBEsol and then RPBE and then r²SCAN, 7 runs (79 atoms): 2,078 to 2,821 s each on 16 vCPUs (AMD EPYC, Intel Xeon)."]}